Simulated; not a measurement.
{"formula": "SrIrGa4", "space_group": "Pmma", "property": "orbital make-up of the electronic states", "method": {"name": "r²SCAN, with Löwdin's projections of the states", "program": "our DFT code", "known_error": "In our tests on 61 crystals, our DFT code and VASP agreed within 0.05 eV on a centre and 1 point on a share nine times in ten, but another choice of orbitals often changes a share by 10 to 60% of itself, and typically moves a centre by 0.1 eV, or by 0.3 for an early metal's d and 0.7 for a metal's p."}, "notes": ["Our DFT code projects the states on free atoms' orbitals, made orthogonal by Löwdin's method, and our own script averages over energy, so counts and shares are approximate.", "A shell's centre is the mean energy of the middle 80% of its filled states, over all its element's atoms, and its marks are the means around their 10% and 90% points. Its count includes its share of the bonds, so a formally empty shell has one too.", "Energies are from the Fermi level, and states are counted down to −12 eV, or −17 for Ga 4s and Ga 4p. A shell may have gaps between its marks, so its centre is a mean and needn't be a level. Weight in a distant band can pull a mark far out, and the centre too.", "Densities of states are of both spins, and are converged to about 5%, except beside narrow peaks and in dips. Those at the Fermi level are averaged over about 0.1 eV, so beside a steep edge they take in its tail.", "The rest of the states lies in shells that aren't named, such as most elements' outer s, or in no orbital, as between the atoms. Most metals' empty p shells aren't projected on, so their neighbours' counts and shares take in part of that weight.", "The empty d shell of Sr is projected on for the shares, and not for the counts.", "The d shell of Sr is wide enough to take in part of the neighbours' states, so its weight at the Fermi level can be too high.", "These states are calculated without spin–orbit coupling, which would split Ir 5d."], "structure": {"cell": {"a": 7.876, "b": 4.094, "c": 7.253}, "sites": [["Sr", "2e", 0.25, 0, 0.3839], ["Ir", "2e", 0.25, 0, 0.8163], ["Ga", "2a", 0, 0, 0], ["Ga", "2f", 0.25, 0.5, 0.0552], ["Ga", "4j", 0.0672, 0.5, 0.7018]], "relaxed_in": "r²SCAN", "starting_structure": "a calculated one, made by putting other elements into a structure from the Materials Project or the Crystallography Open Database and relaxing it with the learned potential PET-OMat"}, "values": {"filled_shells": {"Ir 5d": {"electrons_per_atom": 8.1, "centre_eV": -3.21, "lower_mark_eV": -5.5, "upper_mark_eV": -1.3}, "Ga 4s": {"electrons_per_atom": 1.2, "centre_eV": -6.26, "lower_mark_eV": -9.6, "upper_mark_eV": -2.3}, "Ga 4p": {"electrons_per_atom": 2.2, "centre_eV": -3.26, "lower_mark_eV": -8.0, "upper_mark_eV": -0.6}}, "states_at_the_fermi_level_per_eV_per_atom": 0.26, "mean_states_per_eV_per_atom_in_ranges_from_the_fermi_level": {"−1.5 to 0 eV": 0.47, "−0.3 to 0 eV": 0.33, "0 to 0.3 eV": 0.19, "0 to 1.5 eV": 0.22}, "shares_at_the_fermi_level_percent": {"Ga 4p": 59, "Ir 5d": 17, "Sr 4d": 13, "Ga 4s": 8, "the rest": 4}, "states_at_the_fermi_level_per_eV_per_atom_of_its_element": {"Sr 4d": 0.2, "Ir 5d": 0.26, "Ga 4s": 0.031, "Ga 4p": 0.23}}, "ground_state": {"method": "r²SCAN", "program": "our DFT code", "energy_above_hull_meV_per_atom": 37, "magnetic_order": "none"}, "notes_on_the_results": {"notes": ["Within 1.5 eV of the Fermi level the density of states, per eV and atom and averaged over about 0.1 eV, is highest (0.69) at −1.00 eV. Within 1.5 eV of the Fermi level it is lowest (0.16) at +0.30 eV."]}, "run_times": {"this_property": ["Our DFT code, r²SCAN single point with density of states, 2 runs (12 atoms, 225 k-points, 1,296-point k-mesh for the density of states): 31 to 33 s each on 16 vCPUs (AMD EPYC).", "Of these, the runs added for the analysis of the shells (methods run: r²SCAN) used 8.3 vCPU-minutes.", "Of these, the runs added for the analysis of the Fermi level (methods run: r²SCAN) used 8.8 vCPU-minutes.", "A calculation may also rest on runs that weren't added for it."]}}